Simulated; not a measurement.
{"formula": "Er(OH)3", "space_group": "P6_3/m", "property": "electronic permittivity and Born charges", "method": {"name": "HSE06 perturbation theory, with the ions held, on the structure from r²SCAN", "program": "our DFT code", "known_error": "In our tests of HSE06 on 19 crystals without moments, the electronic permittivity was typically 2% from the measured one, and at worst 35% too low, but no tested crystal was molecular or hydrogen-bonded or had 4f in the core."}, "notes": ["The indices and the reflectance, at normal incidence, hold well below the gap and above the vibrations, and the polarisability is by Clausius and Mossotti's relation. A single permittivity is a mean over directions, and the single index and the reflectance follow from the mean electronic permittivity. The principal indices are listed lowest first, and the birefringence is their spread.", "Tensors have x along a and y in the plane of a and b, and a Born tensor is that of the atom at its site's listed position, with a row for each direction of the field.", "The structure's stability wasn't tested in HSE06.", "The remaining notes are on the crystal's structure and ground state.", "Er is calculated as trivalent, with its 4f electrons held in the core, so their moment and levels are left out. Its PAW file is pslibrary's, regenerated with an added f projector that was set by agreement with VASP.", "The gap in r²SCAN is usually too narrow, but the 4f levels that are left out, above all Pr's and Tb's, can really lie inside a wide gap, and make the real one narrower still."], "caution": "The crystal's structure or ground state is in some doubt; see the notes after the results.", "values": {"electronic_permittivity": 3.02, "refractive_index": 1.74, "principal_refractive_indices": [1.723, 1.723, 1.771], "birefringence": 0.048, "reflectance_below_the_gap": 0.073, "electronic_polarisability_Å3_per_formula_unit": 5.59, "electronic_permittivity_tensor": [[2.97, 0, 0], [0, 2.97, 0], [0, 0, 3.14]], "born_charges_e": [{"site": "Er", "mean": 3.57, "tensor": [[3.43, 0, 0], [0, 3.43, 0], [0, 0, 3.86]]}, {"site": "O", "mean": -1.57, "tensor": [[-1.12, -0.08, 0], [-0.06, -1.83, 0], [0, 0, -1.77]]}, {"site": "H", "mean": 0.38, "tensor": [[0.23, -0.05, 0], [-0.07, 0.44, 0], [0, 0, 0.48]]}]}, "structure": {"cell": {"a": 6.216, "c": 3.474}, "sites": [["Er", "2c", "1/3", "2/3", 0.25], ["O", "6h", 0.3968, 0.0848, 0.25], ["H", "6h", 0.277, 0.1397, 0.25]], "relaxed_in": "r²SCAN", "starting_structure": "a measured one from the Crystallography Open Database"}, "ground_state": {"method": "r²SCAN", "program": "our DFT code", "energy_above_hull_meV_per_atom": 0, "magnetic_order_without_4f_moments": "none"}, "notes_on_the_results": {"notes": ["The remaining notes are on the crystal's structure and ground state.", "Learned potentials relaxed some other structures of this formula and put them higher, and DFT didn't calculate them, so one may still be lower."]}, "run_times": {"this_property": ["Our DFT code, HSE06 single point (14 atoms, 45 k-points): 17 s on 16 vCPUs (AMD EPYC).", "Our DFT code, HSE06 DFPT permittivity and Born charges with their ground state (14 atoms, 45 k-points, 96-point k-mesh for the field's response in a reduced basis, 288-point k-mesh for the sum of the electric susceptibility, 16-point k-mesh for the exact exchange in that response): 7.3 min on 16 vCPUs (AMD EPYC).", "Together these used 2.0 vCPU-hours."]}}